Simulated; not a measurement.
{"formula": "La2PtSe", "space_group": "P6_3/mmc", "property": "orbital make-up of the electronic states", "method": {"name": "r²SCAN+rVV10, with Löwdin's projections of the states", "program": "our DFT code", "known_error": "In our tests on 61 crystals, our DFT code and VASP agreed within 0.05 eV on a centre and 1 point on a share nine times in ten, but another choice of orbitals often changes a share by 10 to 60% of itself, and typically moves a centre by 0.1 eV, or by 0.3 for an early metal's d and 0.7 for a metal's p."}, "notes": ["Our DFT code projects the states on free atoms' orbitals, made orthogonal by Löwdin's method, and our own script averages over energy, so counts and shares are approximate.", "A shell's centre is the mean energy of the middle 80% of its filled states, over all its element's atoms, and its marks are the means around their 10% and 90% points. Its count includes its share of the bonds, so a formally empty shell has one too.", "Energies are from the Fermi level, and states are counted down to −12 eV, or −17 for La 5d and Se 4p. A shell may have gaps between its marks, so its centre is a mean and needn't be a level. Weight in a distant band can pull a mark far out, and the centre too.", "Densities of states are of both spins, and are converged to about 5%, except beside narrow peaks and in dips. Those at the Fermi level are averaged over about 0.1 eV, so beside a steep edge they take in its tail.", "The rest of the states lies in shells that aren't named, such as most elements' outer s, or in no orbital, as between the atoms. Most metals' empty p shells aren't projected on, so their neighbours' counts and shares take in part of that weight.", "The d shell of La is wide enough to take in part of the neighbours' states, so its weight in the filled states and at the Fermi level can be too high.", "The f shell of La is empty in the free atom, so its count is mixed in from other states, and its weight in the filled states and at the Fermi level depends much on the projection.", "These states are calculated without spin–orbit coupling, which would split Pt 5d and Se 4p."], "structure": {"cell": {"a": 4.161, "c": 15.168}, "sites": [["La", "4f", "1/3", "2/3", 0.613], ["Pt", "2a", 0, 0, 0], ["Se", "2c", "1/3", "2/3", 0.25]], "relaxed_in": "r²SCAN+rVV10", "starting_structure": "a calculated one from the Alexandria database"}, "values": {"filled_shells": {"La 5d": {"electrons_per_atom": 2.0, "centre_eV": -2.92, "lower_mark_eV": -5.6, "upper_mark_eV": -0.3}, "La 4f": {"electrons_per_atom": 0.2, "centre_eV": -2.75, "lower_mark_eV": -4.1, "upper_mark_eV": -0.3}, "Pt 5d": {"electrons_per_atom": 8.9, "centre_eV": -3.83, "lower_mark_eV": -4.4, "upper_mark_eV": -3.3}, "Se 4p": {"electrons_per_atom": 4.6, "centre_eV": -3.53, "lower_mark_eV": -4.5, "upper_mark_eV": -2.7}}, "states_at_the_fermi_level_per_eV_per_atom": 0.29, "mean_states_per_eV_per_atom_in_ranges_from_the_fermi_level": {"−1.5 to 0 eV": 0.33, "−0.3 to 0 eV": 0.42, "0 to 0.3 eV": 0.78, "0 to 1.5 eV": 0.92}, "shares_at_the_fermi_level_percent": {"La 5d": 66, "La 4f": 7, "Pt 5d": 3, "Se 4p": 3, "the rest": 22}, "states_at_the_fermi_level_per_eV_per_atom_of_its_element": {"La 5d": 0.38, "La 4f": 0.038, "Pt 5d": 0.035, "Se 4p": 0.031}}, "ground_state": {"method": "r²SCAN+rVV10", "program": "our DFT code", "energy_above_hull_meV_per_atom": 92, "magnetic_order": "none"}, "notes_on_the_results": {"notes": ["Within 1.5 eV of the Fermi level the density of states, per eV and atom and averaged over about 0.1 eV, is highest (1.44) at +1.00 eV. Within 1.5 eV of the Fermi level it is lowest (0.010) at the lower end of that range."]}, "run_times": {"this_property": ["Our DFT code, r²SCAN+rVV10 single point with density of states (8 atoms, 300 k-points, 1,620-point k-mesh for the density of states): 19 s on 16 vCPUs (Intel Xeon)."]}}